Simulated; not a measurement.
{"formula": "Ag2PbO2", "space_group": "C2/c", "property": "band gap under pressure", "method": {"name": "r²SCAN, from cells of slightly less and more volume with the shape and atoms relaxed, at 0 K", "program": "dft", "known_error": "In our tests of r²SCAN on nine mostly stiff crystals without moments, the gap's dE/d ln V was on average 1.0 eV from the measured one and its dE/dP 7 meV per GPa, though a soft crystal's error per GPa can be many times that."}, "notes": ["The slopes leave out spin–orbit coupling, which can change them.", "The remaining notes are on the crystal's structure and ground state.", "r²SCAN puts Cu's and Ag's filled d levels too high, so such a compound's gap is typically 0.8 to 1.5 eV too narrow, and can close."], "caution": "The crystal's structure or ground state is in some doubt; see the notes after the results.", "structure": {"cell": {"a": 9.174, "b": 8.901, "c": 6.084, "beta": 134.66}, "sites": [["Ag", "4a", 0, 0, 0], ["Ag", "4c", 0.25, 0.25, 0], ["Pb", "4e", 0, 0.3811, 0.25], ["O", "8f", 0.1915, 0.4451, 0.1209]], "relaxed_in": "r²SCAN", "starting_structure": "a measured one from the Crystallography Open Database"}, "values": {"gap_slope_with_pressure_meV_per_GPa": -75.9, "gap_slope_with_log_volume_eV": 3.14, "least_direct_gap_slope_with_log_volume_eV": 3.39, "hydrostatic_bulk_modulus_GPa": 41.4}, "ground_state": {"method": "r²SCAN", "program": "dft", "energy_above_hull_meV_per_atom": 0, "band_gap_eV": 1.58, "band_gap_with_spin_orbit_eV": 1.51, "magnetic_order": "none"}, "notes_on_the_results": {"notes": ["With 2% less and more volume (steps of 0.02 in ln V), and the shape and atoms relaxed, the pressure changes by +0.87 and −0.78 GPa, which is a bulk modulus of 41.4 GPa. Each 1% of volume changes a by 0.03%, b by 0.74% and c by 0.36%, and the angles too.", "The r²SCAN gap changes by −62 meV when squeezed and by +64 meV when stretched, so dE/d ln V is 3.14 eV and dE/dP is −75.9 meV per GPa.", "The least direct gap changes by −68 meV when squeezed and by +67 meV when stretched, so its dE/d ln V is 3.39 eV and its dE/dP is −81.8 meV per GPa.", "The remaining notes are on the crystal's structure and ground state.", "Its cell's a ends 6% longer than in the measured structure from which it began, which is beyond the usual error."]}, "run_times": {"this_property": ["r²SCAN relaxation in a fixed cell, 7 runs (10 atoms, 6×6×6 k-mesh): from 12 s (2 steps) to 17 s (4 steps) on 16 vCPUs (AMD EPYC), summing to 1.7 min.", "r²SCAN single point with band energies, 3 runs (10 atoms, 60 k-points, bands at 75 k-points): 13 to 16 s each on 4 vCPUs (AMD EPYC), summing to 45 s.", "Together these used 30 vCPU-minutes."]}}